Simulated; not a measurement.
{"formula": "AgMn4Se8", "space_group": "F-43m", "property": "magnetic moments under pressure", "method": {"name": "r²SCAN, from cells of slightly less and more volume with the shape and atoms relaxed, at 0 K", "program": "dft", "known_error": "In our tests of r²SCAN on three strongly magnetic metals, the net moment's fall with pressure was within 12% of the measured one in two of them, but three times too small in YFe₂, and in 29 crystals whose d ln m/d ln V was 1 or more, another meta-GGA found no magnetic order in half, and typically differed by a factor of two in the rest."}, "notes": ["The remaining notes are on the crystal's structure and ground state.", "Without a U, r²SCAN can turn an insulating sulfide or selenide with moments into a metal, as r²SCAN did GaV₄S₈ in our tests, though most such metals had no gap in HSE06 either.", "r²SCAN can give a metal moments that are too large, or that the real one lacks, and can choose the wrong order."], "values": {"log_moment_slope_with_log_volume": 0.67, "hydrostatic_bulk_modulus_GPa": 48.7}, "structure": {"cell": {"a": 10.523}, "sites": [["Ag", "4a", 0, 0, 0], ["Mn", "16e", 0.3791, 0.3791, 0.3791], ["Se", "16e", 0.1388, 0.1388, 0.1388], ["Se", "16e", 0.6177, 0.6177, 0.6177]], "relaxed_in": "r²SCAN", "starting_structure": "a calculated one from the Alexandria database"}, "ground_state": {"method": "r²SCAN", "program": "dft", "energy_above_hull_meV_per_atom": 14, "magnetic_order": "ferromagnetic"}, "notes_on_the_results": {"notes": ["With 2% less and more volume (steps of 0.02 in ln V), and the shape and atoms relaxed, in the same magnetic order, the pressure changes by +1.02 and −0.93 GPa, which is a bulk modulus of 48.7 GPa.", "The integral of the spin density's size, which is 1.33 μB per atom, changes by −1.33% when squeezed and by +1.36% when stretched, so d ln m/d ln V is 0.67. The net moment doesn't change."]}, "run_times": {"this_property": ["r²SCAN relaxation in a fixed cell, 3 runs (13 atoms, 7×7×7 k-mesh, spin-polarised): from 22 s to 27 s (both of those: 4 steps) on 16 vCPUs (AMD EPYC), summing to 74 s."]}}